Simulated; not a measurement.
{"formula": "BaCuScS3", "space_group": "Cmcm", "property": "point defect", "of": {"defect": "S vacancy", "site": ["S", "8f", 0, 0.3732, 0.5544]}, "method": {"name": "DD-RSH-CAM supercell at one k-point, with the atoms held where r²SCAN left them after a search in PBEsol, and corrected for its size", "program": "VASP 6.6.1, with our DFT code for the band gap and the permittivities, and pydefect 0.10.1 for the correction", "known_error": "Seven anion vacancies' levels were 0.2 eV from measured ones on average."}, "notes": ["The remaining notes are on the crystal's structure and ground state.", "r²SCAN puts Cu's and Ag's filled d levels too high, so such a compound's gap is typically 0.6 to 1.1 eV too narrow, and can close."], "caution": "Some of these results are doubtful; see the notes after them.", "structure": {"cell": {"a": 3.894, "b": 13.446, "c": 9.804}, "sites": [["Ba", "4c", 0, 0.256, 0.25], ["Cu", "4c", 0, 0.5329, 0.25], ["Sc", "4a", 0, 0, 0], ["S", "4c", 0, 0.9375, 0.25], ["S", "8f", 0, 0.3732, 0.5544]], "relaxed_in": "r²SCAN", "starting_structure": "a calculated one from the Materials Project"}, "values": {"host_band_gap_eV": 2.24, "stable_charges": [2, 1, 0], "further_charges_may_be_stable": true, "transition_levels": [{"charges": "+2/+1", "above_valence_band_eV": 1.42, "below_conduction_band_eV": 0.83}, {"charges": "+1/0", "above_valence_band_eV": 1.73, "below_conduction_band_eV": 0.51}]}, "ground_state": {"method": "r²SCAN", "program": "our DFT code", "energy_above_hull_meV_per_atom": 0, "magnetic_order": "none"}, "notes_on_the_results": {"notes": ["Charges from +2 to 0 were calculated, in a supercell of 60 atoms whose images lie 9.8 Å apart. There, at one mean-value k-point, away from Γ, VASP relaxed seven defect structures with PBEsol, and then, with r²SCAN, the best at each charge that the defect held. A relaxation stops, often at its first step in the second functional, once it is predicted to gain under 4 meV more in the first or 8 meV in the second, and that gain is counted. One that runs out of steps may have up to 50 meV left. The size correction (after Kumagai and Oba) uses a static permittivity of 13.6 to 19.8 by axis. Of two sites it is on the one that is lowest at a charge of +2, by 0.41 eV in PBEsol. Its other charges were started only there, and on another site its levels may differ.", "VASP then ran DD-RSH-CAM on three of the defect's structures and on the perfect cell, with the atoms held. Those are the states that were stable in r²SCAN or might become so, and the hybrid hasn't tested any other charge. The valence-band top is the perfect cell's highest level, moved by r²SCAN's step from its k-point to the true top, and the gap of 2.2 eV is DD-RSH-CAM's by our DFT code. DD-RSH-CAM's share of exact exchange falls from 100% at short range to 14% at long range, which is the inverse of the crystal's electronic permittivity, and is half way between at 0.4 Å. In our tests DD-RSH-CAM gives Cu₂O its measured gap, but makes those of CuCl, CuBr and CuI 0.5 to 0.8 eV too wide.", "As the Fermi level rises through the gap, the defect's charge goes from +2 to +1, then 0. (+2/+1) lies 1.42 eV above the valence-band top and 0.83 eV below the conduction-band bottom. (+1/0) lies 1.73 eV above the valence-band top and 0.51 eV below the conduction-band bottom. No negative state was found to be stable in the gap.", "Counting from the valence-band top, the study from r²SCAN's energies, in HSE06's gap of 1.8 eV, has (+2/+1) at 1.13 eV; (+1/0) at 1.33 eV. That puts (+2/+1) 0.64 eV and (+1/0) 0.44 eV below HSE06's conduction-band bottom.", "At a charge of +2, its nearest Cu (at first 2.30 Å away) moves about 0.5 Å outwards, and its 2 nearest Sc (at first 2.64 Å away) move about 0.35 Å outwards. At a charge of +1, with one unpaired electron and 61% of the atoms' spin on two Sc and one Cu, its nearest Cu (at first 2.30 Å away) moves by under 0.05 Å on average, and its 2 nearest Sc (at first 2.64 Å away) move about 0.2 Å outwards. At a charge of 0, its nearest Cu (at first 2.30 Å away) moves about 0.45 Å inwards, and its 2 nearest Sc (at first 2.64 Å away) move about 0.05 Å outwards.", "At a charge of 0, DD-RSH-CAM leaves a force of 0.8 eV/Å, net of any in the perfect cell, on an atom, so that state might gain up to some tenths of an eV by relaxing.", "No run was made at a negative charge, since the search stops where PBEsol shows no level of the defect's own for more electrons, so such a state isn't ruled out."]}, "run_times": {"this_property": ["Our DFT code, r²SCAN DFPT permittivity and Born charges with their ground state (12 atoms, 96 k-points, further k-points of its own for the field's response): 29 s on 16 vCPUs (AMD EPYC).", "Our DFT code, RPA@r²SCAN dielectric matrix at one q-point with its ground state (12 atoms, 3 k-points, 1,071 empty bands, 150 eV screening cutoff): 25 s on 16 vCPUs (AMD EPYC).", "Our DFT code, DD-RSH-CAM single point (12 atoms, 81 k-points): 2.9 min on 16 vCPUs (AMD EPYC).", "Our DFT code, DD-RSH-CAM's screened stand-in single point with band energies (12 atoms, 81 k-points, bands at 1 k-point): 2.7 min on 16 vCPUs (AMD EPYC).", "Our DFT code, r²SCAN single point (12 atoms, 48 k-points): 8 s on 4 vCPUs (AMD EPYC).", "Our DFT code, HSE06 single point with band energies (12 atoms, 81 k-points, bands at 1 k-point): 2.0 min on 16 vCPUs (AMD EPYC).", "Our DFT code, r²SCAN single point with band energies (12 atoms, 96 k-points, bands at 4 k-points): 14 s on 4 vCPUs (AMD EPYC).", "Our DFT code, r²SCAN DFPT Γ-point phonons, permittivity and Born charges with their ground state (12 atoms, 96 k-points, further k-points of its own for the field's response): 51 s on 16 vCPUs (AMD EPYC).", "pydefect, finite-size charge corrections, 9 runs: 2 to 3 s each on 4 vCPUs, summing to 19 s.", "Its runs, timed or not, include those on the perfect crystal, and the semilocal search for the defect's structures."]}}